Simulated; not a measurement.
{"formula": "NiGaAl", "space_group": "Pnma", "property": "electric field gradients and quadrupole couplings", "method": {"name": "r²SCAN", "program": "our DFT code", "known_error": "In our tests on 74 crystals, 83 quadrupole couplings of various elements lay typically 10% from the measured ones, and within 25% four times in five, though small ones can be far off."}, "notes": ["The gradients are for atoms at rest. Vzz is the tensor's principal value of largest size. A coupling is the size of eQVzz/h, for the isotope's tabulated quadrupole moment Q (Stone, IAEA, INDC(NDS)-0833, 2021).", "The gradient at Ni is less sure than the known error says. In our repeats of gradients over 0.3 × 10²¹ V/m² that passed our other checks, our DFT code's and VASP's sizes differed by over a quarter at 17 of 48 sites of Ni and 12 of 44 of Ir, against 4% of all others."], "caution": "Some of these results are doubtful; see the notes after them.", "structure": {"cell": {"a": 7.765, "b": 3.989, "c": 5.67}, "sites": [["Ni", "4c", 0.1142, 0.25, 0.0033], ["Ga", "4c", 0.37, 0.25, 0.2402], ["Al", "4c", 0.3663, 0.25, 0.7565]], "relaxed_in": "r²SCAN", "starting_structure": "a calculated one from the Alexandria database"}, "values": {"sites": {"Ni": {"Vzz_1e21_V_per_m2": -2.31, "asymmetry": 0.51, "isotope": "61Ni", "quadrupole_coupling_size_MHz": 9.03, "highest_NQR_line_MHz": 4.71}, "Ga": {"Vzz_1e21_V_per_m2": 9.06, "asymmetry": 0.93, "isotope": "69Ga", "quadrupole_coupling_size_MHz": 37.5, "highest_NQR_line_MHz": 21.3}, "Al": {"Vzz_1e21_V_per_m2": 3.4, "asymmetry": 0.82, "Vzz_axis": "at 82° to its shortest bond (to Ni)", "isotope": "27Al", "quadrupole_coupling_size_MHz": 12.1, "highest_NQR_line_MHz": 3.29}}}, "ground_state": {"method": "r²SCAN", "program": "our DFT code", "energy_above_hull_meV_per_atom": 62, "magnetic_order": "none"}, "notes_on_the_results": {"notes": ["By Löwdin's projections, Al's p orbital along the axis of Vzz holds 0.58 electrons, and the two across it 0.77 each on average. These counts move charge from anions to cations, so they compare only between sites with like neighbours, and to about 0.03 electron. In our tests an imbalance of under 0.2 electron followed the gradient poorly.", "At Ni and Ga, a coarser mesh of k-points may change the gradient by up to a quarter, or by 0.04 × 10²¹ V/m² where it is small.", "Where the asymmetry is near 1, Vzz's sign and axis say little."]}, "run_times": {"this_property": ["Our DFT code, r²SCAN single point with electric field gradients (12 atoms, 1,056 k-points): 15 s on 16 vCPUs (AMD EPYC).", "Our DFT code, r²SCAN single point with electric field gradients (12 atoms, 500 k-points): 23 s on 4 vCPUs (AMD EPYC).", "Our DFT code, r²SCAN single point (12 atoms, 500 k-points): 44 s on 4 vCPUs (AMD EPYC).", "Together these used 8.5 vCPU-minutes."]}}